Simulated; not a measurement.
{"formula": "Pd(IO3)2", "space_group": "Pbca", "property": "relaxed structure and ground state", "method": {"name": "HSEsol", "program": "dft", "in_general": "The crystal is relaxed with density functional theory in a plane-wave PAW code, using HSEsol, a hybrid of PBEsol with a quarter of exact exchange at short range, with spin. DFT starts from a learned potential's guess (PET-MAD or PET-OMat) where that lies near the starting structure, and from the starting structure too where the guess goes far. A few collinear magnetic orders are tried wherever a moment survives, and the relaxation keeps the starting symmetry unless such an order lowers it. All this is at 0 K, for perfectly ordered crystals, without zero-point energy, spin–orbit coupling, a Hubbard U or long-range dispersion forces. Here r²SCAN relaxes each crystal first and searches its magnetic orders. HSEsol then relaxes it again on a coarser k-mesh, and its energy is corrected to the usual mesh by the change that r²SCAN shows between the two. In HSE06, where we tested it, that leaves an error of about 2 meV per atom in an insulator, and up to 20 in a metal. Where both functionals give a crystal no moments and a gap of over 0.15 eV, and r²SCAN shows that the coarser mesh displaces its structure, that is corrected in the same way.", "caveats": ["HSEsol keeps HSE06's screening length, which HSE06's authors chose partly by its agreement with 13 solids' measured band gaps, and this crystal may have been among them."]}, "values": {"volume_Å3_per_atom": 14.43, "density_g_per_cm3": 5.83, "formation_energy_eV_per_atom": -0.278, "band_gap_eV": 2.93, "least_direct_gap_eV": 3.02, "magnetic_order": "none"}, "structure": {"cell": {"a": 5.753, "b": 6.015, "c": 15.017}, "sites": [["Pd", "4a", 0, 0, 0], ["I", "8c", 0.0387, 0.0973, 0.3474], ["O", "8c", 0.118, 0.6658, 0.6052], ["O", "8c", 0.1859, 0.0121, 0.447], ["O", "8c", 0.2378, 0.7437, 0.2874]], "relaxed_in": "HSEsol", "starting_structure": "a measured one from the Crystallography Open Database", "before_relaxation": {"space_group": "Pbca", "cell": {"a": 5.839, "b": 6.037, "c": 15.071}, "sites": [["Pd", "4a", 0, 0, 0], ["I", "8c", 0.0369, 0.0905, 0.3486], ["O", "8c", 0.1213, 0.6716, 0.6045], ["O", "8c", 0.1838, 0.0044, 0.448], ["O", "8c", 0.2449, 0.7341, 0.2859]]}}, "measured": ["Measured at an unlisted temperature: a = 5.839 Å, b = 6.037 Å and c = 15.071 Å (Sun et al., Inorganic Chemistry, 2010; COD 4316838). The relaxed volume is 2.2% smaller. In the measured cell, the relaxed fractional coordinates put every atom within 0.08 Å of its measured place."], "notes_on_the_results": {"notes": ["Relaxed Pd(IO₃)₂: space group Pbca, 36 atoms in the primitive cell, 14.43 Å³ per atom, 5.83 g/cm³", "Neighbours: Pd has 4 O (2 at 1.98 and 2 at 1.99 Å) [PdO₄ square]. I has 3 O (1 at 1.79, 1 at 1.80 and 1 at 1.83 Å) [IO₃ trigonal pyramid]. O1 has 1 I at 1.83 Å and 1 Pd at 1.99 Å (I–O–Pd 122°). O2 has 1 I at 1.79 Å and 1 Pd at 1.98 Å (I–O–Pd 141°). O3 has 1 I at 1.80 Å.", "The strongest bonds, judged by their lengths, form layers, and the shortest contact between those is I–O at 2.72 Å.", "Formation energy: −0.278 eV per atom, from fcc Pd (space group Fm-3m, ferromagnetic in the lowest state that our search found in HSEsol, unlike the real metal), solid I₂ (space group Cmce) and O₂ molecules.", "Magnetism: no moments.", "r²SCAN had relaxed the crystal to 15.21 Å³ per atom.", "Band gap (HSEsol): 2.93 eV, indirect, from the zone-boundary point k = (0.5, 0.5, 0.5) to a point near k = (0, 0.2, 0). The least direct gap is 3.02 eV, at a point near k = (0, 0.17, 0). On this structure r²SCAN's gap is 1.50 eV, and its least direct gap is 1.59 eV. Here k is in the reciprocal axes of the conventional cell."]}, "run_times": {"this_calculation": ["The learned potential PET-MAD, first guess at the structure, which DFT may not use (36 atoms): 17 s on 4 vCPUs (Intel Xeon).", "r²SCAN single point, 2 runs (36 atoms): 12 s (12 k-points) and 2.1 min (18 k-points, spin-polarised) on 4 vCPUs.", "r²SCAN single point (36 atoms, 96 k-points): 14 s on 16 vCPUs (AMD EPYC).", "r²SCAN relaxation, 2 runs (36 atoms): 14 s (72 k-points, 2 steps) and 20 s (18 k-points, 11 steps) on 16 vCPUs (AMD EPYC).", "HSEsol relaxation (36 atoms, 12 k-points, 11 steps): 22 min on 16 vCPUs (AMD EPYC).", "r²SCAN single point with band energies, 2 runs (36 atoms, 18 k-points): 9 s (bands at 20 k-points) and 14 s (bands at 49 k-points) on 16 vCPUs (AMD EPYC).", "HSEsol single point with band energies (36 atoms, 36 k-points, bands at 3 k-points): 4.7 min on 32 vCPUs (AMD EPYC).", "Together these used 8.7 vCPU-hours."]}}